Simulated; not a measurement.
{"material": "YIn on SiGe(110)", "family": "metallic compounds on silicon and germanium", "design": {"semiconductor": "SiGe", "face": "(110)", "contact": "YIn"}, "name": "YIn on SiGe(110)", "semiconductor": "SiGe", "semiconductor_face": "(110)", "contact": "YIn", "contact_structure": "relaxed from COD 1539397", "contact_space_group": "Pm-3m", "spin": "none, so any magnetic order is left out", "terminating_element": null, "segregated_element": null, "method": "Periodic cells of alternating semiconductor and contact, each with two interfaces and its own orientation of the contact, which takes the strain. The learned potential PET-MAD chose each cell's endings and arrangement. Our DFT code then relaxed all but the semiconductor's middle in r²SCAN (PAW, 480 eV). A barrier joins r²SCAN's Fermi level to the bulk's HSE06 band edges through the electrostatic potential in that middle, with spin–orbit coupling in the valence edge. It and the interface energy are means of the cell's two interfaces. The interface energy is against the bulk semiconductor and the strained contact, whose strain energy is the learned potential's, at the chemical potentials given, which are in the middle of any range that is left free, and against the pure element for any added atoms. That with no reservoir has each cell at the potentials that favour it least, of those that the two crystals allow. A relaxation has settled once its forces are under 0.12 eV/Å and the next step promises under 0.03 eV, or once they are under 0.35 eV/Å and two steps have gained under 0.03 eV.", "check_against_measurements": {"summary": "This method failed its comparison with measurements on such contacts. Against published barriers of 12 compound contacts on Si and Ge, half of them sputtered nitrides and most with one reading, it was 0.30 eV off (root mean square). The difference between two contacts was 0.36 eV off, which is worse than the 0.26 eV of predicting none, and had the right sign in only 7 of 18 pairs that differ by 0.2 eV or more. Three of the nitrides, including the worst miss, had an amorphous layer at the interface, which the calculation lacks, but it fails without them too. SiGe and interface energies are unchecked. So these values are this method's, and aren't known to be a real contact's.", "properties": {}}, "notes": ["every interface is clean and at 0 K; the search lets the outer 3 to 4 Å of each crystal mix, which for a reactive metal can take up most or all of the contact, as that may be only 11 Å thick", "the search is short and can miss the lowest arrangement, and the barriers have no image lowering or band bending", "the k-mesh is shifted to leave out the zone's centre, so states at a band's very edge aren't sampled; a negative barrier means that the Fermi level lies in the band, and its size is rough", "VASP supplied the band edges' small steps from the k-mesh to the true extrema, and the spin–orbit shift", "SiGe is an ordered crystal, which stands for the alloy with equal parts"], "caution": "Some of these results are doubtful; see the notes after them.", "electron_barrier_eV": 0.67, "hole_barrier_eV": 0.36, "hse06_band_gap_eV": 1.03, "interface_energy_J_per_m2": -0.27, "interface_energy_with_no_reservoir_J_per_m2": 0.31, "values_are": "means over the cells", "cells_without_a_result": 0, "barrier_standard_error_eV": 0.11, "barrier_standard_error_is": "from the difference between a cell's two interfaces", "chemical_potentials_against_the_elements_eV": {"Si": 0.01, "Ge": 0.01, "Y": -0.62, "In": -0.62}, "cells": [{"contact_face": "(110)", "contact_strains_percent": [4.4, 4.4], "area_angstrom2": 43.5, "formula": "Ge26In8Si25Y14", "electron_barrier_eV": 0.64, "hole_barrier_eV": 0.4, "interface_energy_J_per_m2": -0.58, "rough_electron_barriers_at_the_semiconductors_upper_and_lower_faces_from_the_field_in_its_middle_eV": [0.71, 0.57], "k_mesh": [4, 4, 1], "largest_force_eV_per_angstrom": 0.118, "relaxation_settled": true, "thickest_mixed_layer_angstrom": 2.2, "contact_atoms": 22, "contact_atoms_over_3.6_angstrom_from_the_semiconductors": 8, "structure_from_the_learned_potential": {"lattice_angstrom": [[3.921, 5.545, 0.0], [-3.921, 5.545, 0.0], [-2.021, -2.053, 39.126]], "species": ["In", "In", "Y", "Y", "Si", "Ge", "Ge", "Si", "Y", "Y", "Y", "Si", "Si", "Ge", "Ge", "Ge", "Si", "Ge", "Si", "Si", "Si", "Ge", "Ge", "Si", "Si", "Ge", "Ge", "Si", "Si", "Ge", "Ge", "Si", "Si", "Ge", "Ge", "Si", "Si", "Ge", "Ge", "Si", "Si", "Ge", "Ge", "Si", "Si", "Ge", "Ge", "Ge", "Ge", "Si", "Si", "Si", "Si", "Ge", "Ge", "Y", "Y", "Y", "Ge", "Si", "Ge", "Y", "Y", "In", "In", "In", "In", "Y", "Y", "In", "In", "Y", "Y"], "cartesian_positions_angstrom": [[2.165, 6.466, -15.783], [-2.434, 6.491, -15.702], [-0.11, 8.997, -15.438], [-0.079, 4.066, -15.388], [2.071, 8.149, -13.631], [1.83, 2.832, -13.479], [-0.565, 6.227, -13.385], [-2.557, 4.796, -13.281], [2.198, 5.55, -12.559], [0.043, 8.347, -11.474], [-0.1, 2.98, -11.376], [-0.005, 10.98, -9.99], [0.031, 5.494, -9.959], [-1.978, 6.916, -9.855], [1.98, 6.904, -9.746], [0.036, 4.177, -7.882], [-1.962, 8.258, -7.862], [-0.023, 9.703, -7.894], [-1.948, 2.798, -7.844], [-3.922, 5.532, -5.906], [0.008, 5.541, -5.898], [-1.958, 6.922, -5.872], [1.968, 6.937, -5.884], [-1.96, 8.317, -3.921], [-1.96, 2.772, -3.921], [0.0, 9.703, -3.921], [0.0, 4.158, -3.921], [0.0, 0.0, -1.96], [0.0, 5.545, -1.96], [-1.96, 6.931, -1.96], [1.96, 6.931, -1.96], [-1.96, 8.317, 0.0], [-1.96, 2.772, 0.0], [0.0, 9.703, 0.0], [0.0, 4.158, 0.0], [-3.921, 5.545, 1.96], [0.0, 5.545, 1.96], [-1.96, 6.931, 1.96], [1.96, 6.931, 1.96], [1.96, 2.772, 3.921], [-1.96, 2.772, 3.921], [0.0, 9.703, 3.921], [0.0, 4.158, 3.921], [-3.91, 5.537, 5.892], [-0.02, 5.553, 5.864], [-1.967, 6.957, 5.905], [1.96, 6.913, 5.89], [0.033, 9.693, 7.864], [-0.036, 4.202, 7.832], [-1.988, 8.353, 7.884], [1.974, 8.252, 7.897], [0.061, 11.118, 9.824], [-0.145, 5.552, 9.829], [-1.966, 7.169, 9.985], [1.957, 6.93, 9.944], [-2.057, 3.821, 11.545], [1.794, 4.402, 11.582], [0.624, 1.124, 12.676], [-0.323, 6.066, 13.268], [-0.184, 9.6, 13.584], [-0.124, 3.595, 13.641], [1.798, 5.131, 15.36], [-2.101, 4.61, 15.505], [-0.467, 7.649, 15.615], [0.138, 2.045, 15.869], [-0.237, 5.222, 18.168], [0.007, 10.78, 18.182], [1.813, 7.82, 18.257], [-2.007, 8.157, 18.381], [0.041, 2.168, 20.959], [-0.272, 7.759, 21.025], [1.84, 5.254, 20.76], [-2.07, 4.765, 20.818]]}, "structure_relaxed_in_r2scan": {"lattice_angstrom": [[3.921, 5.545, 0.0], [-3.921, 5.545, 0.0], [-2.089, -2.12, 39.067]], "species": ["In", "In", "Y", "Y", "Si", "Ge", "Ge", "Si", "Y", "Y", "Y", "Si", "Si", "Ge", "Ge", "Ge", "Si", "Ge", "Si", "Si", "Si", "Ge", "Ge", "Si", "Si", "Ge", "Ge", "Si", "Si", "Ge", "Ge", "Si", "Si", "Ge", "Ge", "Si", "Si", "Ge", "Ge", "Si", "Si", "Ge", "Ge", "Si", "Si", "Ge", "Ge", "Ge", "Ge", "Si", "Si", "Si", "Si", "Ge", "Ge", "Y", "Y", "Y", "Ge", "Si", "Ge", "Y", "Y", "In", "In", "In", "In", "Y", "Y", "In", "In", "Y", "Y"], "cartesian_positions_angstrom": [[2.195, 6.494, -15.762], [-2.426, 6.546, -15.718], [-0.056, 8.99, -15.411], [-0.09, 4.139, -15.35], [2.096, 8.185, -13.594], [1.88, 2.945, -13.509], [-0.704, 6.274, -13.313], [-2.632, 4.825, -13.312], [2.096, 5.608, -12.502], [0.055, 8.412, -11.444], [0.009, 2.882, -11.357], [-0.047, 10.995, -9.922], [0.028, 5.449, -9.965], [-1.948, 6.876, -9.856], [1.951, 6.919, -9.73], [0.04, 4.157, -7.874], [-1.959, 8.234, -7.857], [-0.025, 9.686, -7.858], [-1.951, 2.796, -7.809], [-3.922, 5.539, -5.889], [0.007, 5.534, -5.892], [-1.956, 6.919, -5.865], [1.963, 6.928, -5.868], [-1.96, 8.317, -3.921], [-1.96, 2.772, -3.921], [0.0, 9.703, -3.921], [0.0, 4.158, -3.921], [0.0, 0.0, -1.96], [0.0, 5.545, -1.96], [-1.96, 6.931, -1.96], [1.96, 6.931, -1.96], [-1.96, 8.317, 0.0], [-1.96, 2.772, 0.0], [0.0, 9.703, 0.0], [0.0, 4.158, 0.0], [-3.921, 5.545, 1.96], [0.0, 5.545, 1.96], [-1.96, 6.931, 1.96], [1.96, 6.931, 1.96], [1.96, 2.772, 3.921], [-1.96, 2.772, 3.921], [0.0, 9.703, 3.921], [0.0, 4.158, 3.921], [-3.905, 5.538, 5.886], [-0.018, 5.547, 5.868], [-1.964, 6.955, 5.894], [1.962, 6.912, 5.886], [0.03, 9.679, 7.851], [-0.03, 4.212, 7.846], [-1.99, 8.355, 7.858], [1.984, 8.266, 7.871], [0.041, 11.112, 9.813], [-0.122, 5.587, 9.85], [-1.988, 7.17, 9.954], [1.97, 6.949, 9.932], [-2.029, 3.849, 11.504], [1.814, 4.379, 11.556], [0.627, 1.131, 12.632], [-0.305, 6.074, 13.243], [-0.16, 9.634, 13.577], [-0.131, 3.583, 13.632], [1.788, 5.104, 15.307], [-2.078, 4.61, 15.462], [-0.414, 7.644, 15.586], [0.143, 2.006, 15.865], [-0.255, 5.221, 18.145], [0.024, 10.811, 18.146], [1.809, 7.787, 18.196], [-1.976, 8.197, 18.338], [0.058, 2.15, 20.975], [-0.314, 7.734, 21.018], [1.831, 5.28, 20.761], [-2.13, 4.728, 20.794]]}}, {"contact_face": "(100)", "contact_strains_percent": [4.4, -1.5], "area_angstrom2": 87.0, "formula": "Ge51In18Si48Y27", "electron_barrier_eV": 0.71, "hole_barrier_eV": 0.33, "interface_energy_J_per_m2": -0.17, "rough_electron_barriers_at_the_semiconductors_upper_and_lower_faces_from_the_field_in_its_middle_eV": [1.0, 0.42], "depth_of_the_deepest_atom_whose_bonding_differs_from_the_bulks_angstrom": 4.2, "k_mesh": [6, 2, 1], "largest_force_eV_per_angstrom": 0.092, "relaxation_settled": true, "thickest_mixed_layer_angstrom": 3.6, "contact_atoms": 45, "contact_atoms_over_3.6_angstrom_from_the_semiconductors": 17, "structure_from_the_learned_potential": {"lattice_angstrom": [[0.0, 5.545, 0.0], [-15.682, 0.0, 0.0], [5.393, 0.115, 37.494]], "species": ["In", "In", "In", "In", "In", "In", "Ge", "Y", "Y", "Y", "Ge", "Y", "Y", "Ge", "Si", "Si", "Si", "Ge", "Y", "Ge", "Ge", "Si", "Si", "Y", "Si", "Ge", "Ge", "Si", "Si", "Si", "Si", "Ge", "Ge", "Ge", "Ge", "Si", "Si", "Si", "Si", "Ge", "Ge", "Ge", "Ge", "Si", "Si", "Si", "Si", "Ge", "Ge", "Ge", "Ge", "Si", "Si", "Si", "Si", "Ge", "Ge", "Ge", "Ge", "Si", "Si", "Si", "Si", "Ge", "Ge", "Ge", "Ge", "Si", "Si", "Si", "Si", "Ge", "Ge", "Ge", "Ge", "Si", "Si", "Si", "Si", "Ge", "Ge", "Ge", "Ge", "Si", "Si", "Si", "Si", "Ge", "Ge", "Ge", "Ge", "Si", "Ge", "Ge", "Ge", "Ge", "Si", "Si", "Si", "Y", "Ge", "Si", "Ge", "Si", "Y", "Ge", "Y", "Si", "Ge", "Si", "Si", "Ge", "Ge", "Y", "Ge", "Y", "Si", "Y", "Y", "Y", "In", "In", "In", "In", "In", "In", "Y", "Y", "Y", "Y", "Y", "Y", "In", "In", "In", "In", "In", "In", "Y", "Y", "Y", "Y", "Y", "Y"], "cartesian_positions_angstrom": [[-12.723, 5.611, -15.541], [-9.558, 2.709, -14.861], [-2.07, 4.666, -15.014], [-15.015, 1.812, -15.199], [-7.298, 4.83, -14.652], [-4.766, 2.28, -14.705], [-11.466, 4.158, -13.697], [-1.899, 1.897, -13.127], [-14.58, 4.417, -13.373], [-4.668, 4.919, -12.667], [-7.586, 4.494, -11.897], [-11.649, 1.396, -12.742], [-7.538, 1.782, -12.415], [-1.776, 4.592, -12.305], [-14.565, 1.685, -12.418], [-4.585, 2.19, -11.76], [-0.448, 0.496, -11.017], [-13.094, 2.896, -10.692], [-10.374, 4.248, -10.824], [-9.788, 1.462, -10.15], [-2.64, 1.606, -10.103], [-7.735, 5.76, -9.855], [-13.273, 5.345, -10.767], [-0.196, 3.231, -10.223], [-5.688, 1.375, -9.762], [-4.038, 5.165, -9.836], [-14.756, 0.596, -9.021], [-13.68, 2.722, -7.904], [-5.885, 2.765, -7.868], [-9.843, 2.733, -8.039], [-1.995, 2.783, -7.885], [-7.855, 4.174, -7.958], [-11.763, 4.25, -8.077], [-3.937, 4.125, -7.689], [0.091, 4.198, -7.597], [-11.728, -0.056, -5.967], [-7.872, -0.026, -5.93], [-3.941, 0.046, -5.84], [0.036, 0.078, -5.752], [-13.649, 1.393, -5.875], [-9.807, 1.406, -5.959], [-5.931, 1.388, -5.892], [-1.952, 1.399, -5.903], [-9.802, 2.772, -3.921], [-5.881, 2.772, -3.921], [-1.96, 2.772, -3.921], [-13.722, 2.772, -3.921], [-11.762, 4.158, -3.921], [-7.841, 4.158, -3.921], [-3.921, 4.158, -3.921], [0.0, 4.158, -3.921], [-7.841, 0.0, -1.96], [-3.921, 0.0, -1.96], [0.0, 0.0, -1.96], [-11.762, 0.0, -1.96], [-9.802, 1.386, -1.96], [-5.881, 1.386, -1.96], [-1.96, 1.386, -1.96], [-13.722, 1.386, -1.96], [-5.881, 2.772, 0.0], [-1.96, 2.772, 0.0], [-13.722, 2.772, 0.0], [-9.802, 2.772, 0.0], [-7.841, 4.158, 0.0], [-3.921, 4.158, 0.0], [0.0, 4.158, 0.0], [-11.762, 4.158, 0.0], [-3.921, 0.0, 1.96], [0.0, 0.0, 1.96], [-11.762, 0.0, 1.96], [-7.841, 0.0, 1.96], [-5.881, 1.386, 1.96], [-1.96, 1.386, 1.96], [-13.722, 1.386, 1.96], [-9.802, 1.386, 1.96], [-1.96, 2.772, 3.921], [-13.722, 2.772, 3.921], [-9.802, 2.772, 3.921], [-5.881, 2.772, 3.921], [-3.921, 4.158, 3.921], [0.0, 4.158, 3.921], [-11.762, 4.158, 3.921], [-7.841, 4.158, 3.921], [0.018, 0.041, 5.855], [-11.71, -0.018, 5.872], [-7.885, -0.066, 5.956], [-3.947, -0.002, 5.917], [-1.964, 1.377, 5.876], [-13.666, 1.37, 5.834], [-9.797, 1.41, 5.898], [-5.94, 1.355, 5.918], [-13.608, 2.857, 7.693], [-11.709, 4.258, 7.886], [-3.924, 4.079, 7.849], [-15.604, 4.201, 7.788], [-7.987, 4.171, 8.003], [-5.969, 2.754, 7.914], [-9.872, 2.624, 7.988], [-1.912, 2.664, 7.892], [-10.332, 0.355, 9.906], [-13.184, 1.607, 9.67], [-15.07, 0.042, 9.851], [-5.681, 1.508, 10.021], [-4.08, 5.244, 9.995], [-1.549, 3.763, 10.408], [-1.817, 1.017, 10.633], [-7.017, 4.04, 10.808], [-13.897, 3.736, 10.842], [-9.67, 2.784, 11.627], [-7.795, 1.166, 11.405], [-4.283, 3.762, 11.898], [-12.246, 4.955, 12.21], [-15.282, 2.402, 12.372], [-12.374, 2.132, 12.772], [-2.594, 5.372, 12.815], [-5.349, 1.119, 13.073], [-7.716, 2.768, 13.441], [-15.205, 5.206, 13.194], [-9.373, 5.263, 13.383], [-2.15, 2.532, 13.591], [-12.422, 4.803, 15.008], [-14.84, 2.501, 15.16], [-10.001, 2.39, 15.002], [-6.933, 5.171, 15.429], [-4.547, 3.26, 15.508], [-2.013, 5.31, 15.468], [-4.517, 5.967, 17.207], [-1.768, 2.585, 17.13], [-9.827, 4.989, 17.0], [-7.375, 2.425, 16.701], [-14.959, 5.292, 17.0], [-12.27, 2.078, 17.002], [-4.44, 3.133, 18.842], [-1.922, 5.291, 18.97], [-9.652, 2.052, 18.915], [-7.143, 5.486, 18.843], [-14.87, 2.511, 18.898], [-12.539, 4.745, 18.852], [-4.419, 5.651, 20.973], [-1.806, 2.451, 20.756], [-9.906, 4.761, 20.495], [-6.906, 2.892, 20.782], [-15.054, 5.204, 20.882], [-12.42, 2.016, 20.722]]}, "structure_relaxed_in_r2scan": {"lattice_angstrom": [[0.0, 5.545, 0.0], [-15.682, 0.0, 0.0], [5.425, 0.181, 37.538]], "species": ["In", "In", "In", "In", "In", "In", "Ge", "Y", "Y", "Y", "Ge", "Y", "Y", "Ge", "Si", "Si", "Si", "Ge", "Y", "Ge", "Ge", "Si", "Si", "Y", "Si", "Ge", "Ge", "Si", "Si", "Si", "Si", "Ge", "Ge", "Ge", "Ge", "Si", "Si", "Si", "Si", "Ge", "Ge", "Ge", "Ge", "Si", "Si", "Si", "Si", "Ge", "Ge", "Ge", "Ge", "Si", "Si", "Si", "Si", "Ge", "Ge", "Ge", "Ge", "Si", "Si", "Si", "Si", "Ge", "Ge", "Ge", "Ge", "Si", "Si", "Si", "Si", "Ge", "Ge", "Ge", "Ge", "Si", "Si", "Si", "Si", "Ge", "Ge", "Ge", "Ge", "Si", "Si", "Si", "Si", "Ge", "Ge", "Ge", "Ge", "Si", "Ge", "Ge", "Ge", "Ge", "Si", "Si", "Si", "Y", "Ge", "Si", "Ge", "Si", "Y", "Ge", "Y", "Si", "Ge", "Si", "Si", "Ge", "Ge", "Y", "Ge", "Y", "Si", "Y", "Y", "Y", "In", "In", "In", "In", "In", "In", "Y", "Y", "Y", "Y", "Y", "Y", "In", "In", "In", "In", "In", "In", "Y", "Y", "Y", "Y", "Y", "Y"], "cartesian_positions_angstrom": [[-12.649, 5.59, -15.47], [-9.6, 2.692, -14.809], [-2.045, 4.638, -14.979], [-15.019, 1.836, -15.226], [-7.384, 4.976, -14.732], [-4.734, 2.296, -14.765], [-11.575, 4.029, -13.559], [-1.898, 1.86, -13.119], [-14.593, 4.438, -13.347], [-4.703, 4.993, -12.776], [-7.565, 4.638, -11.99], [-11.631, 1.278, -12.559], [-7.48, 1.908, -12.223], [-1.827, 4.542, -12.232], [-14.524, 1.721, -12.407], [-4.486, 2.377, -11.588], [-0.373, 0.462, -11.112], [-13.036, 2.788, -10.534], [-10.281, 4.191, -10.791], [-9.685, 1.434, -10.114], [-2.652, 1.546, -10.086], [-7.66, 5.727, -9.824], [-12.877, 5.3, -10.176], [-0.177, 3.2, -10.19], [-5.629, 1.376, -9.721], [-4.052, 5.098, -9.913], [-14.911, 0.477, -9.011], [-13.752, 2.68, -7.967], [-5.888, 2.755, -7.836], [-9.843, 2.77, -8.037], [-2.016, 2.738, -7.872], [-7.84, 4.179, -7.927], [-11.847, 4.232, -7.996], [-3.945, 4.107, -7.721], [0.018, 4.128, -7.562], [-11.744, -0.016, -5.934], [-7.881, -0.007, -5.917], [-3.944, 0.02, -5.856], [0.017, 0.061, -5.75], [-13.683, 1.392, -5.898], [-9.822, 1.435, -5.958], [-5.928, 1.378, -5.878], [-1.968, 1.379, -5.894], [-9.802, 2.772, -3.921], [-5.881, 2.772, -3.921], [-1.96, 2.772, -3.921], [-13.722, 2.772, -3.921], [-11.762, 4.158, -3.921], [-7.841, 4.158, -3.921], [-3.921, 4.158, -3.921], [0.0, 4.158, -3.921], [-7.841, 0.0, -1.96], [-3.921, 0.0, -1.96], [0.0, 0.0, -1.96], [-11.762, 0.0, -1.96], [-9.802, 1.386, -1.96], [-5.881, 1.386, -1.96], [-1.96, 1.386, -1.96], [-13.722, 1.386, -1.96], [-5.881, 2.772, 0.0], [-1.96, 2.772, 0.0], [-13.722, 2.772, 0.0], [-9.802, 2.772, 0.0], [-7.841, 4.158, 0.0], [-3.921, 4.158, 0.0], [0.0, 4.158, 0.0], [-11.762, 4.158, 0.0], [-3.921, 0.0, 1.96], [0.0, 0.0, 1.96], [-11.762, 0.0, 1.96], [-7.841, 0.0, 1.96], [-5.881, 1.386, 1.96], [-1.96, 1.386, 1.96], [-13.722, 1.386, 1.96], [-9.802, 1.386, 1.96], [-1.96, 2.772, 3.921], [-13.722, 2.772, 3.921], [-9.802, 2.772, 3.921], [-5.881, 2.772, 3.921], [-3.921, 4.158, 3.921], [0.0, 4.158, 3.921], [-11.762, 4.158, 3.921], [-7.841, 4.158, 3.921], [0.006, 0.052, 5.841], [-11.729, -0.0, 5.856], [-7.897, -0.062, 5.942], [-3.956, -0.008, 5.917], [-1.981, 1.377, 5.867], [-13.685, 1.382, 5.842], [-9.81, 1.412, 5.89], [-5.952, 1.349, 5.909], [-13.634, 2.884, 7.696], [-11.74, 4.292, 7.872], [-3.952, 4.073, 7.845], [-15.644, 4.212, 7.764], [-8.023, 4.188, 7.996], [-5.991, 2.738, 7.908], [-9.91, 2.64, 7.98], [-1.932, 2.653, 7.874], [-10.304, 0.332, 9.856], [-13.212, 1.628, 9.673], [-15.118, 0.076, 9.796], [-5.687, 1.468, 10.026], [-4.039, 5.232, 9.991], [-1.547, 3.736, 10.367], [-1.795, 1.0, 10.699], [-6.979, 4.001, 10.749], [-13.945, 3.799, 10.833], [-9.612, 2.788, 11.447], [-7.789, 1.098, 11.414], [-4.24, 3.793, 11.924], [-12.238, 4.973, 12.255], [-15.249, 2.399, 12.398], [-12.31, 2.183, 12.623], [-2.531, 5.34, 12.827], [-5.285, 1.146, 13.003], [-7.725, 2.684, 13.43], [-15.162, 5.182, 13.305], [-9.409, 5.127, 13.327], [-2.112, 2.503, 13.612], [-12.411, 4.81, 15.045], [-14.824, 2.478, 15.208], [-10.001, 2.257, 14.958], [-6.886, 5.048, 15.313], [-4.49, 3.084, 15.564], [-1.958, 5.271, 15.486], [-4.489, 5.754, 17.223], [-1.756, 2.55, 17.183], [-9.766, 4.932, 16.994], [-7.372, 2.273, 16.526], [-14.914, 5.272, 17.055], [-12.245, 2.097, 17.025], [-4.462, 2.977, 18.849], [-1.825, 5.333, 18.999], [-9.594, 2.117, 18.918], [-7.119, 5.525, 18.9], [-14.856, 2.516, 18.952], [-12.448, 4.836, 18.869], [-4.404, 5.648, 20.864], [-1.813, 2.557, 20.872], [-9.852, 4.856, 20.564], [-6.864, 2.913, 20.829], [-14.984, 5.259, 20.925], [-12.352, 2.096, 20.741]]}}, {"contact_face": "(100)", "contact_strains_percent": [4.4, -1.5], "area_angstrom2": 87.0, "formula": "Ge50In24Si47Y33", "electron_barrier_eV": 0.66, "hole_barrier_eV": 0.37, "interface_energy_J_per_m2": -0.08, "rough_electron_barriers_at_the_semiconductors_upper_and_lower_faces_from_the_field_in_its_middle_eV": [0.52, 0.81], "depth_of_the_deepest_atom_whose_bonding_differs_from_the_bulks_angstrom": 3.8, "k_mesh": [4, 2, 1], "largest_force_eV_per_angstrom": 0.106, "relaxation_settled": true, "thickest_mixed_layer_angstrom": 2.7, "contact_atoms": 57, "contact_atoms_over_3.6_angstrom_from_the_semiconductors": 35, "structure_from_the_learned_potential": {"lattice_angstrom": [[7.841, 0.0, 0.0], [0.0, 11.089, 0.0], [1.12, 0.835, 41.101]], "species": ["In", "In", "In", "In", "In", "In", "Y", "Y", "Y", "Y", "Y", "Y", "Ge", "Ge", "Ge", "Ge", "Ge", "Ge", "Si", "Si", "Y", "Si", "Ge", "Si", "Ge", "Si", "Y", "Si", "Ge", "Ge", "Si", "Ge", "Ge", "Si", "Si", "Si", "Si", "Si", "Si", "Ge", "Ge", "Ge", "Ge", "Si", "Si", "Si", "Si", "Ge", "Ge", "Ge", "Ge", "Si", "Si", "Si", "Si", "Ge", "Ge", "Ge", "Ge", "Si", "Si", "Si", "Si", "Ge", "Ge", "Ge", "Ge", "Si", "Si", "Si", "Si", "Ge", "Ge", "Ge", "Ge", "Si", "Si", "Si", "Si", "Ge", "Ge", "Ge", "Ge", "Si", "Si", "Si", "Si", "Ge", "Ge", "Ge", "Ge", "Ge", "Ge", "Si", "Si", "Ge", "Ge", "Si", "Si", "Si", "Y", "Si", "Ge", "Si", "Ge", "Si", "Ge", "Ge", "Ge", "Si", "Si", "Ge", "Y", "Y", "Y", "Y", "Y", "Y", "In", "In", "In", "In", "In", "In", "Y", "Y", "Y", "Y", "Y", "Y", "In", "In", "In", "In", "In", "In", "Y", "Y", "Y", "Y", "Y", "Y", "In", "In", "In", "In", "In", "In", "Y", "Y", "Y", "Y", "Y", "Y"], "cartesian_positions_angstrom": [[6.699, 6.402, -15.555], [2.893, 6.356, -15.42], [6.67, 10.258, -15.409], [3.011, 10.221, -15.208], [2.809, 2.699, -15.227], [6.757, 2.552, -15.274], [0.827, 8.354, -13.91], [0.667, 4.67, -13.444], [5.043, 8.137, -13.306], [1.145, 0.587, -12.739], [4.821, 4.623, -13.32], [4.956, 0.652, -12.904], [3.002, 2.67, -12.535], [3.187, 9.596, -11.66], [6.708, 2.732, -11.979], [6.944, 9.88, -12.003], [6.585, 6.215, -11.624], [2.631, 6.577, -12.553], [1.063, 3.057, -11.039], [2.75, 4.664, -11.104], [0.806, 8.089, -10.574], [3.75, 11.181, -9.928], [5.803, 1.473, -9.849], [7.612, 10.96, -9.81], [1.703, 1.33, -9.519], [6.931, 6.164, -9.248], [4.166, 6.847, -9.946], [6.09, 8.09, -7.918], [7.629, 4.27, -7.833], [4.037, 9.667, -7.958], [5.691, 2.859, -7.869], [3.809, 4.376, -8.067], [0.12, 9.604, -7.821], [1.845, 2.949, -7.765], [2.118, 8.158, -7.977], [0.023, 0.005, -5.913], [-0.023, 5.574, -5.84], [3.959, -0.038, -5.934], [3.898, 5.497, -5.917], [5.846, 6.914, -5.838], [5.875, 1.401, -5.927], [1.979, 6.934, -5.887], [1.984, 1.408, -5.894], [1.96, 2.772, -3.921], [1.96, 8.317, -3.921], [5.881, 2.772, -3.921], [5.881, 8.317, -3.921], [0.0, 9.703, -3.921], [0.0, 4.158, -3.921], [3.921, 9.703, -3.921], [3.921, 4.158, -3.921], [3.921, 5.545, -1.96], [3.921, 0.0, -1.96], [0.0, 5.545, -1.96], [0.0, 0.0, -1.96], [1.96, 1.386, -1.96], [1.96, 6.931, -1.96], [5.881, 1.386, -1.96], [5.881, 6.931, -1.96], [5.881, 8.317, 0.0], [5.881, 2.772, 0.0], [1.96, 8.317, 0.0], [1.96, 2.772, 0.0], [3.921, 4.158, 0.0], [3.921, 9.703, 0.0], [0.0, 4.158, 0.0], [0.0, 9.703, 0.0], [0.0, 0.0, 1.96], [0.0, 5.545, 1.96], [3.921, 0.0, 1.96], [3.921, 5.545, 1.96], [5.881, 6.931, 1.96], [5.881, 1.386, 1.96], [1.96, 6.931, 1.96], [1.96, 1.386, 1.96], [1.96, 2.772, 3.921], [1.96, 8.317, 3.921], [5.881, 2.772, 3.921], [5.881, 8.317, 3.921], [0.0, 9.703, 3.921], [0.0, 4.158, 3.921], [3.921, 9.703, 3.921], [3.921, 4.158, 3.921], [3.877, 5.628, 5.792], [3.922, -0.041, 5.945], [-0.002, 5.527, 5.899], [0.001, -0.055, 5.934], [1.957, 1.362, 5.888], [1.916, 6.941, 5.866], [5.89, 1.372, 5.897], [5.88, 6.904, 5.851], [3.884, 9.578, 7.902], [7.925, 9.732, 7.97], [2.013, 2.856, 7.778], [5.836, 2.919, 7.742], [3.911, 4.306, 7.708], [0.011, 4.189, 7.894], [5.951, 8.193, 7.868], [1.918, 8.188, 7.907], [2.368, 1.725, 9.775], [6.006, 10.196, 10.014], [2.805, 10.526, 9.992], [5.275, 1.784, 9.738], [3.924, 5.491, 9.838], [7.856, 1.55, 10.458], [0.024, 5.429, 9.999], [1.966, 6.999, 10.033], [5.917, 7.006, 10.062], [3.9, 3.337, 11.161], [-0.022, 3.677, 11.736], [0.037, 10.825, 12.102], [4.079, 10.832, 12.064], [2.026, 1.744, 12.811], [2.05, 8.931, 12.456], [2.106, 5.385, 12.421], [5.797, 5.477, 12.533], [5.894, 1.792, 12.843], [5.971, 8.969, 13.171], [0.173, 7.015, 14.471], [3.839, 7.088, 14.554], [0.067, 3.729, 14.665], [0.118, 10.909, 14.811], [3.942, 3.697, 14.785], [3.876, 10.85, 14.861], [5.902, 9.028, 16.633], [5.939, 5.499, 16.519], [5.906, 1.716, 16.529], [1.969, 8.949, 16.586], [1.988, 5.411, 16.66], [1.994, 1.756, 16.564], [0.058, 10.914, 18.374], [0.014, 7.234, 18.484], [-0.001, 3.586, 18.346], [3.92, 10.918, 18.445], [3.966, 7.209, 18.572], [3.98, 3.612, 18.45], [5.974, 9.13, 20.298], [6.002, 5.337, 20.304], [5.977, 1.701, 20.166], [1.928, 9.1, 20.318], [1.899, 5.38, 20.308], [1.925, 1.727, 20.184], [0.029, 11.077, 22.186], [-0.007, 7.238, 22.228], [0.076, 3.425, 22.189], [3.958, 11.067, 21.962], [3.979, 7.194, 21.994], [3.925, 3.477, 21.971], [5.811, 9.173, 23.902], [5.866, 5.292, 23.92], [5.826, 1.791, 23.931], [2.079, 9.138, 23.824], [2.035, 5.329, 23.924], [2.108, 1.648, 24.083]]}, "structure_relaxed_in_r2scan": {"lattice_angstrom": [[7.841, 0.0, 0.0], [0.0, 11.089, 0.0], [1.132, 0.82, 41.058]], "species": ["In", "In", "In", "In", "In", "In", "Y", "Y", "Y", "Y", "Y", "Y", "Ge", "Ge", "Ge", "Ge", "Ge", "Ge", "Si", "Si", "Y", "Si", "Ge", "Si", "Ge", "Si", "Y", "Si", "Ge", "Ge", "Si", "Ge", "Ge", "Si", "Si", "Si", "Si", "Si", "Si", "Ge", "Ge", "Ge", "Ge", "Si", "Si", "Si", "Si", "Ge", "Ge", "Ge", "Ge", "Si", "Si", "Si", "Si", "Ge", "Ge", "Ge", "Ge", "Si", "Si", "Si", "Si", "Ge", "Ge", "Ge", "Ge", "Si", "Si", "Si", "Si", "Ge", "Ge", "Ge", "Ge", "Si", "Si", "Si", "Si", "Ge", "Ge", "Ge", "Ge", "Si", "Si", "Si", "Si", "Ge", "Ge", "Ge", "Ge", "Ge", "Ge", "Si", "Si", "Ge", "Ge", "Si", "Si", "Si", "Y", "Si", "Ge", "Si", "Ge", "Si", "Ge", "Ge", "Ge", "Si", "Si", "Ge", "Y", "Y", "Y", "Y", "Y", "Y", "In", "In", "In", "In", "In", "In", "Y", "Y", "Y", "Y", "Y", "Y", "In", "In", "In", "In", "In", "In", "Y", "Y", "Y", "Y", "Y", "Y", "In", "In", "In", "In", "In", "In", "Y", "Y", "Y", "Y", "Y", "Y"], "cartesian_positions_angstrom": [[6.71, 6.39, -15.513], [2.846, 6.349, -15.408], [6.691, 10.242, -15.41], [2.937, 10.204, -15.308], [2.772, 2.758, -15.242], [6.723, 2.597, -15.313], [0.828, 8.337, -13.856], [0.649, 4.64, -13.4], [5.011, 8.137, -13.272], [1.133, 0.599, -12.83], [4.808, 4.656, -13.312], [4.972, 0.628, -12.951], [3.02, 2.654, -12.551], [3.132, 9.634, -11.742], [6.672, 2.742, -11.906], [6.961, 9.894, -12.008], [6.565, 6.248, -11.62], [2.608, 6.559, -12.548], [1.075, 3.023, -11.054], [2.738, 4.662, -11.113], [0.805, 8.081, -10.539], [3.748, 11.171, -9.964], [5.801, 1.456, -9.804], [7.608, 10.962, -9.799], [1.704, 1.308, -9.52], [6.893, 6.164, -9.24], [4.128, 6.791, -9.901], [6.125, 8.084, -7.908], [7.637, 4.274, -7.844], [4.038, 9.662, -7.974], [5.694, 2.867, -7.841], [3.833, 4.392, -8.052], [0.129, 9.612, -7.806], [1.865, 2.959, -7.778], [2.119, 8.173, -7.962], [0.026, 0.016, -5.9], [-0.016, 5.568, -5.84], [3.969, -0.033, -5.936], [3.896, 5.495, -5.899], [5.851, 6.904, -5.832], [5.88, 1.401, -5.924], [1.98, 6.938, -5.887], [1.982, 1.416, -5.906], [1.96, 2.772, -3.921], [1.96, 8.317, -3.921], [5.881, 2.772, -3.921], [5.881, 8.317, -3.921], [0.0, 9.703, -3.921], [0.0, 4.158, -3.921], [3.921, 9.703, -3.921], [3.921, 4.158, -3.921], [3.921, 5.545, -1.96], [3.921, 0.0, -1.96], [0.0, 5.545, -1.96], [0.0, 0.0, -1.96], [1.96, 1.386, -1.96], [1.96, 6.931, -1.96], [5.881, 1.386, -1.96], [5.881, 6.931, -1.96], [5.881, 8.317, 0.0], [5.881, 2.772, 0.0], [1.96, 8.317, 0.0], [1.96, 2.772, 0.0], [3.921, 4.158, 0.0], [3.921, 9.703, 0.0], [0.0, 4.158, 0.0], [0.0, 9.703, 0.0], [0.0, 0.0, 1.96], [0.0, 5.545, 1.96], [3.921, 0.0, 1.96], [3.921, 5.545, 1.96], [5.881, 6.931, 1.96], [5.881, 1.386, 1.96], [1.96, 6.931, 1.96], [1.96, 1.386, 1.96], [1.96, 2.772, 3.921], [1.96, 8.317, 3.921], [5.881, 2.772, 3.921], [5.881, 8.317, 3.921], [0.0, 9.703, 3.921], [0.0, 4.158, 3.921], [3.921, 9.703, 3.921], [3.921, 4.158, 3.921], [3.891, 5.631, 5.793], [3.925, -0.038, 5.947], [0.016, 5.545, 5.885], [0.004, -0.058, 5.926], [1.957, 1.362, 5.883], [1.928, 6.956, 5.865], [5.894, 1.374, 5.901], [5.892, 6.915, 5.855], [3.874, 9.597, 7.922], [7.92, 9.746, 7.969], [2.018, 2.85, 7.772], [5.877, 2.958, 7.723], [3.92, 4.313, 7.721], [0.04, 4.233, 7.893], [5.938, 8.196, 7.879], [1.916, 8.195, 7.912], [2.386, 1.651, 9.736], [5.972, 10.231, 9.988], [2.71, 10.439, 10.054], [5.31, 1.834, 9.712], [3.918, 5.496, 9.84], [7.864, 1.57, 10.485], [0.013, 5.453, 10.009], [1.962, 7.006, 10.06], [5.903, 7.026, 10.1], [3.871, 3.33, 11.145], [-0.012, 3.693, 11.751], [0.054, 10.783, 12.084], [4.072, 10.839, 12.068], [2.019, 1.721, 12.818], [2.053, 8.894, 12.504], [2.11, 5.402, 12.468], [5.822, 5.473, 12.566], [5.924, 1.776, 12.856], [5.962, 8.918, 13.094], [0.148, 7.004, 14.514], [3.868, 7.106, 14.632], [0.073, 3.693, 14.718], [0.09, 10.886, 14.789], [3.948, 3.669, 14.809], [3.892, 10.823, 14.854], [5.924, 9.016, 16.609], [5.937, 5.435, 16.57], [5.909, 1.697, 16.532], [1.946, 8.997, 16.545], [1.98, 5.39, 16.652], [1.987, 1.722, 16.546], [0.043, 10.948, 18.403], [0.026, 7.239, 18.461], [0.025, 3.517, 18.448], [3.93, 10.91, 18.376], [3.953, 7.254, 18.444], [3.957, 3.544, 18.428], [5.911, 9.105, 20.26], [5.915, 5.383, 20.237], [5.893, 1.677, 20.222], [1.992, 9.093, 20.257], [1.986, 5.408, 20.263], [2.003, 1.669, 20.272], [0.006, 10.971, 22.102], [0.005, 7.238, 22.102], [0.042, 3.507, 22.072], [3.973, 10.961, 22.081], [3.984, 7.224, 22.061], [3.935, 3.54, 21.982], [5.881, 9.106, 23.957], [5.89, 5.319, 23.906], [5.869, 1.785, 23.908], [2.032, 9.109, 23.812], [2.006, 5.338, 23.879], [2.03, 1.682, 24.002]]}}], "notes_on_the_results": {"notes": ["at hole barriers under 0.13 eV the Fermi level is inside r²SCAN's own valence band, whose holes may hold the barrier up", "in all of its cells the two crystals have mixed, so the interface isn't abrupt: the barrier there is that of the mixed layer found, and not of the contact's own crystal and face, and the interface energy includes the heat of that reaction, as far as this thin cell and short search let it go", "the search could add or remove atoms at the chemical potentials given, as if from a reservoir, and the interface energy includes what that gained; had the two crystals been their only source, with pure elements left over, the same cells would give 0.31 J/m², or less if those elements reacted in turn"]}, "run_times": ["structure search with the learned potential PET-MAD, 4 runs (73 to 154 atoms): 341 to 649 s each on 16 vCPUs (AMD EPYC).", "r²SCAN relaxation in our DFT code, 3 runs (73 to 154 atoms): 47 to 254 s each on 16 vCPUs (AMD EPYC).", "r²SCAN single point in our DFT code (73 atoms): 147 s on 16 vCPUs (AMD EPYC).", "r²SCAN single point in our DFT code, 2 runs (144 to 154 atoms): 171 to 401 s each on 16 vCPUs (AMD EPYC, Intel Xeon)."]}